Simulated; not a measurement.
{"series": "Pd through openings in monolayer 1T-PtS₂", "what_changes": "the opening", "about": "These values are gathered from the members' own records, and the series may have further members that aren't given here. A pair of members is compared in the methods that have both. The methods disagree on it if two put it in opposite orders, each by more than any stated margin, and it's otherwise too close to tell if one is within that margin. Signs are counted likewise. A percentage is null where the mean size is within the margin. Agreement between methods doesn't show that they're right.", "quantities": [{"quantity": "the barrier for one neutral atom to pass through, from where it lands on the upper face (0 where it falls into the opening; a low one can hide a deep trap, as it leaves out the energy to get away), in eV", "methods_and_checks": ["Plane-wave PAW DFT in our DFT code, on a neutral, free-standing sheet. r²SCAN+rVV10 (in TaS₂ and NbS₂, rev-vdW-DF2) relaxed the minima and paths, which the learned potential PET-MAD-S 1.6 proposed, and the other functionals are single points at its structures. The barriers are unchecked, as we found no measured one for a metal's passage through a known opening. Against related measurements, mostly on supported sheets or bulk crystals, r²SCAN+rVV10 missed two of our marks. Taking a top under the free atom's energy plus 0.3 eV as passable, it gave 4 of 5 reported outcomes (3 of them inferred with DFT's help), but not the only one that was blocked, Au at bilayer silica. For K on graphene it gave a binding 46% (0.46 eV) stronger, and a height just over 7% lower, than those on graphite, against marks of 25% and 7%. It met our marks on 6 bond lengths in graphene's holes (1.2% off on average; 4 are EXAFS fits of N-doped carbon powders) and on adatoms' sites and magnetism (5 of 6 right, but not Co's site). The search can miss a lower path or minimum. A second one, with other random starts and twice the effort, moved 5 of 58 random cases' barriers by over 0.1 eV: one down by 0.4 eV (53%), and four up by 8 to 14%. Another learned potential led DFT to a barrier over 0.1 eV lower in 2 of 27 (by 4 to 5%), and to such a deeper minimum in 1 of 28 (by 7% of its binding). Cells about twice as large moved 10 barriers by 0.05 eV on average (1.5% of their mean, but 45% of the smallest), and their binding energies by up to 7%, though the cases that depend most on the k-mesh weren't among them. In 4 cases VASP, on the same structures, differed by up to 0.02 eV in the barrier (at most 8%) and up to 0.13 eV in the binding energy (29% of that one)."], "members": [{"member": "no defect", "r²SCAN+rVV10": 3.52, "HSE06+rVV10": 3.75, "rev-vdW-DF2": 3.4, "RPBE": 3.71}, {"member": "one S vacancy in the upper face", "r²SCAN+rVV10": 3.77, "HSE06+rVV10": 3.96, "rev-vdW-DF2": 3.54, "RPBE": 3.57}, {"member": "two S vacancies, one in each face and as close as they can be", "r²SCAN+rVV10": 2.33, "HSE06+rVV10": 2.56, "rev-vdW-DF2": 2.17, "RPBE": 2.24}], "agreement": {"margin": 0.1, "all methods": {"on_each_member's_sign": {"agree": 3, "disagree": 0}, "on_each_pair's_order": {"agree": 2, "disagree": 1}}, "HSE06+rVV10 against r²SCAN+rVV10": {"on_each_member's_sign": {"agree": 3, "disagree": 0}, "on_each_pair's_order": {"agree": 3, "disagree": 0}, "mean_difference": 0.217, "mean_absolute_difference_as_percent_of_the_mean_size": 6.8, "mean_absolute_difference_in_changes_between_members_as_percent_of_their_mean_size": 2.8}, "rev-vdW-DF2 against r²SCAN+rVV10": {"on_each_member's_sign": {"agree": 3, "disagree": 0}, "on_each_pair's_order": {"agree": 3, "disagree": 0}, "mean_difference": -0.17, "mean_absolute_difference_as_percent_of_the_mean_size": 5.3, "mean_absolute_difference_in_changes_between_members_as_percent_of_their_mean_size": 7.6}, "RPBE against r²SCAN+rVV10": {"on_each_member's_sign": {"agree": 3, "disagree": 0}, "on_each_pair's_order": {"agree": 2, "disagree": 1}, "mean_difference": -0.0333, "mean_absolute_difference_as_percent_of_the_mean_size": 5.0, "mean_absolute_difference_in_changes_between_members_as_percent_of_their_mean_size": 27.1}}}, {"quantity": "the atom's binding energy in the deepest minimum that was found at the opening with the sheet's atoms in their places, from the free atom (positive where it binds), in eV", "methods_and_checks": ["Plane-wave PAW DFT in our DFT code, on a neutral, free-standing sheet. r²SCAN+rVV10 (in TaS₂ and NbS₂, rev-vdW-DF2) relaxed the minima and paths, which the learned potential PET-MAD-S 1.6 proposed, and the other functionals are single points at its structures. The barriers are unchecked, as we found no measured one for a metal's passage through a known opening. Against related measurements, mostly on supported sheets or bulk crystals, r²SCAN+rVV10 missed two of our marks. Taking a top under the free atom's energy plus 0.3 eV as passable, it gave 4 of 5 reported outcomes (3 of them inferred with DFT's help), but not the only one that was blocked, Au at bilayer silica. For K on graphene it gave a binding 46% (0.46 eV) stronger, and a height just over 7% lower, than those on graphite, against marks of 25% and 7%. It met our marks on 6 bond lengths in graphene's holes (1.2% off on average; 4 are EXAFS fits of N-doped carbon powders) and on adatoms' sites and magnetism (5 of 6 right, but not Co's site). The search can miss a lower path or minimum. A second one, with other random starts and twice the effort, moved 5 of 58 random cases' barriers by over 0.1 eV: one down by 0.4 eV (53%), and four up by 8 to 14%. Another learned potential led DFT to a barrier over 0.1 eV lower in 2 of 27 (by 4 to 5%), and to such a deeper minimum in 1 of 28 (by 7% of its binding). Cells about twice as large moved 10 barriers by 0.05 eV on average (1.5% of their mean, but 45% of the smallest), and their binding energies by up to 7%, though the cases that depend most on the k-mesh weren't among them. In 4 cases VASP, on the same structures, differed by up to 0.02 eV in the barrier (at most 8%) and up to 0.13 eV in the binding energy (29% of that one)."], "members": [{"member": "no defect", "r²SCAN+rVV10": 2.71, "HSE06+rVV10": 2.12, "rev-vdW-DF2": 2.44, "RPBE": 1.7}, {"member": "one S vacancy in the upper face", "r²SCAN+rVV10": 4.76, "HSE06+rVV10": 4.26, "rev-vdW-DF2": 4.21, "RPBE": 3.22}, {"member": "two S vacancies, one in each face and as close as they can be", "r²SCAN+rVV10": 4.69, "HSE06+rVV10": 4.21, "rev-vdW-DF2": 4.11, "RPBE": 3.15}], "agreement": {"margin": 0.1, "all methods": {"on_each_member's_sign": {"agree": 3, "disagree": 0}, "on_each_pair's_order": {"agree": 2, "disagree": 0, "too_close_to_tell": 1}}, "HSE06+rVV10 against r²SCAN+rVV10": {"on_each_member's_sign": {"agree": 3, "disagree": 0}, "on_each_pair's_order": {"agree": 2, "disagree": 0, "too_close_to_tell": 1}, "mean_difference": -0.523, "mean_absolute_difference_as_percent_of_the_mean_size": 12.9, "mean_absolute_difference_in_changes_between_members_as_percent_of_their_mean_size": 5.4}, "rev-vdW-DF2 against r²SCAN+rVV10": {"on_each_member's_sign": {"agree": 3, "disagree": 0}, "on_each_pair's_order": {"agree": 2, "disagree": 0, "too_close_to_tell": 1}, "mean_difference": -0.467, "mean_absolute_difference_as_percent_of_the_mean_size": 11.5, "mean_absolute_difference_in_changes_between_members_as_percent_of_their_mean_size": 15.1}, "RPBE against r²SCAN+rVV10": {"on_each_member's_sign": {"agree": 3, "disagree": 0}, "on_each_pair's_order": {"agree": 2, "disagree": 0, "too_close_to_tell": 1}, "mean_difference": -1.36, "mean_absolute_difference_as_percent_of_the_mean_size": 33.6, "mean_absolute_difference_in_changes_between_members_as_percent_of_their_mean_size": 25.9}}}]}